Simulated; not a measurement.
{"formula": "C4H5AgN2", "space_group": "P2_1/c", "property": "refractive index and optical absorption", "method": {"name": "r²SCAN+rVV10 by independent particles, moved to HSE06's gap, without excitons, local fields, phonons or spin–orbit coupling", "program": "dft", "known_error": "In our tests on 54 crystals with direct gaps over 1.2 eV, it missed the refractive index measured below the gap by 3% on average, while Abbe numbers were about a quarter too high, and absorption near the edge was often only half the measured."}, "notes": ["Local fields would lower the index and the absorption most for light polarised perpendicular to its chains.", "The remaining notes are on the crystal's structure and ground state.", "The gap in r²SCAN+rVV10 is typically 20 to 30% too narrow, by our tests."], "caution": "The crystal's structure or ground state is in some doubt; see the notes after the results.", "values": {"refractive_index_at_long_wavelengths": 1.85, "electronic_permittivity": 3.41, "refractive_index_at_589_nm": 1.89, "refractive_index_at_589_nm_by_polarisation": {"at 14° from a": 1.78, "along b": 1.9, "at 18° from c": 1.98}, "birefringence_at_long_wavelengths": 0.183, "birefringence_at_589_nm": 0.193, "abbe_number": 28, "onset_of_direct_absorption_at_1_per_μm_eV": 4.74, "onset_above_band_gap_eV": 0.16, "onset_of_direct_absorption_at_10_per_μm_eV": 5.05, "direct_absorption_at_589_nm_per_μm": 0, "efficiency_of_an_ideal_solar_cell_0.5_μm_thick_by_direct_absorption_percent": 0.0}, "structure": {"cell": {"a": 7.372, "b": 5.81, "c": 12.807, "beta": 121.6}, "sites": [["Ag", "2a", 0, 0, 0], ["Ag", "2b", 0.5, 0, 0], ["C", "4e", 0.1565, 0.0655, 0.2717], ["C", "4e", 0.2646, 0.5463, 0.8818], ["C", "4e", 0.2666, 0.7368, 0.2443], ["C", "4e", 0.308, 0.5442, 0.1841], ["N", "4e", 0.1581, 0.5724, 0.685], ["N", "4e", 0.3353, 0.746, 0.3643], ["H", "4e", 0.0805, 0.2317, 0.2492], ["H", "4e", 0.1594, 0.4796, 0.1054], ["H", "4e", 0.3848, 0.0973, 0.7482], ["H", "4e", 0.2975, 0.4918, 0.9704], ["H", "4e", 0.4125, 0.5981, 0.1517]], "relaxed_in": "r²SCAN+rVV10", "starting_structure": "a measured one from the Crystallography Open Database"}, "ground_state": {"method": "r²SCAN+rVV10", "program": "dft", "energy_above_hull_meV_per_atom": 194, "magnetic_order": "none"}, "notes_on_the_results": {"notes": ["Every transition is moved up by 0.88 eV, which makes the least direct gap 4.62 eV, as in HSE06. The band gap in HSE06 is 4.58 eV, and without phonons nothing is absorbed between the two.", "The transition across r²SCAN+rVV10's least direct gap, at Γ, is weak: its Kane energy 2|p|²/m is 0.06 eV, as a mean over polarisations. The first transition at that point whose mean Kane energy is 1 eV or more lies 0.81 eV higher.", "Some polarisation reaches 1 per μm at 4.68 eV, and at 4.87 eV all of them do, a spread of 0.19 eV. The first polarisation lies along b and the last nearly perpendicular to the bc plane, 90° apart.", "Up to 12 eV, the mean ε₂, smoothed by 0.1 eV, has peaks of 3.7 at 5.8 eV, 4.5 at 6.9 eV and 2.0 at 9.8 eV.", "The onsets share the error of HSE06's gap. In our tests on crystals other than halides to which it gave 4 to 6 eV, HSE06 missed 14 measured band gaps by 0.4 eV on average, nearly always too narrow, and 28 edges of absorption by as much, either way.", "The remaining notes are on the crystal's structure and ground state.", "Its volume ends 9% smaller and its cell's a ends 7% shorter than in the measured structure from which it began. The calculation leaves out thermal and zero-point expansion."]}, "run_times": {"this_property": ["HSE06 single point with band energies (48 atoms, 18 k-points, bands at 8 k-points): 36 s on 16 vCPUs (AMD EPYC).", "r²SCAN+rVV10 single point with independent-particle optics (48 atoms, 36 k-points, 18-point k-mesh for the optics, 215 bands, k·p interpolation between the k-points): 36 s on 16 vCPUs (AMD EPYC).", "r²SCAN+rVV10 single point with independent-particle optics (48 atoms, 36 k-points, 1 k-point for the optics, 72 empty bands): 22 s on 16 vCPUs (AMD EPYC).", "Together these used 25 vCPU-minutes."]}}